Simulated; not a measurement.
{"step": "Cu(iPr-amd)* + H* → Cu* + HiPr-amd*", "abbreviations": {"HiPr-amd": "N,N'-diisopropylacetamidine, C8H18N2", "iPr-amd": "N,N'-diisopropylacetamidinate, C8H17N2"}, "face": "θ-CuAl₂(001)", "about": "Part of a network of reactions for the thermal atomic layer deposition of CuAl2 on itself. The slab was cut from the crystal at rev-vdW-DF2's lattice (a = 6.044, c = 4.870 Å), and is 7.1 Å thick, with its lowest 55% of atoms held and Al outermost. In rev-vdW-DF2 it had the lowest surface energy of 29 endings of 9 low-index faces that aren't polar, each in its smallest cell, at chemical potentials midway between those of the film's equilibria with its two neighbouring solids. In rev-vdW-DF2's tests of this slab with Cl, CO and an adatom, a finer k-mesh than the energies' moved an energy of adsorption by up to 0.07 eV (5.8%), a wider cell (where the site was the same) by 0.02 eV (1.8%), and more held layers by 0.10 eV (8.0%), where the percentages are of those energies' mean size. The film is taken to be this form of the crystal, though it may grow in another, or be amorphous.", "method": "Plane-wave PAW DFT in our DFT code. rev-vdW-DF2 made the structures and vibrations, from starts that learned potentials proposed, and r²SCAN+rVV10, optB88-vdW and RPBE are single points on those structures. optB88-vdW is close kin to rev-vdW-DF2, so their agreement shows little, and RPBE has no dispersion, so it binds large fragments too weakly. A star marks what is adsorbed. Each fragment is alone in its cell on a clean face, where a film that grows is crowded and rough. Energies are electronic, with no zero-point energy unless they say so. The slab is Al80Cu30, with its lowest 60 atoms held, in a cell of 1.83 nm² by 27.5 Å, with a dipole correction. Its k-mesh is 2×2 shifted for structures and 3×3 for energies, which are extrapolated from a Gaussian smearing of 0.2 eV. Each energy had a search for lower electronic states. rev-vdW-DF2's also tested for a magnet, and the other methods have spin only where it found one. Wavenumbers are with the slab held still, so by the reduced mass the stretch of a bond to one of its atoms is too low, by up to about half where that atom is much the lighter. Reactants and products are each at their lowest found, and apart, from runs that aren't among those timed here. For a metal complex that any cycle doses, a whole silane, H2, O2, O3 and N2O, that is only among the forms in which it lands from the gas. Atoms count as bonded within 1.22 times the sum of their covalent radii plus 0.1 Å, and hollows of different stacking aren't told apart.", "search": "The learned potential PET-MAD began 64 scans, and refined the lowest, which it also tried at 24 other places. Another learned potential climbed from 32 copies of the lowest tops. DFT tried 2 of the lowest paths, and a lower one may exist. Moves between sites and conformers are taken to be faster than the step. One calculator jumped between all these structures, which is the likely cause of any warning on its trajectory's energy.", "known_errors": ["Against 15 barriers of small molecules on Ru, Rh, Ir and NiAl, derived from measurements (three are those of functionals that match molecular beams, one of them RPBE), the mean absolute error was 0.41 eV (46% of the mean size) in rev-vdW-DF2, 0.50 (55%) in r²SCAN+rVV10, 0.35 (39%) in optB88-vdW and 0.16 (18%) in RPBE. On average rev-vdW-DF2 put the 7 from the gas 0.56 eV (77%) too low, the 5 splittings on the surface 0.29 eV (31%) too low and the 3 recombinations 0.28 eV (22%) too high. In rev-vdW-DF2, 29 differences between them of over 0.2 eV (0.87 on average) were 58% off, and 86% had the right sign. So rev-vdW-DF2 missed our pass mark (0.2 eV and 25%, with differences under 50% off and 85% right in sign). RPBE met it. Trends between faces are barely tested. No measured case had a halogen, a precursor or a large ligand, or was on Mo or a silicide.", "In all 26 whole reactions that were checked against tabulated enthalpies (of metal halides, carbonyls and RuO₄), all four methods put the way from the gaseous precursor to the film too far uphill, by a mean 1.6 to 1.9 eV a molecule (47% to 57% of the mean size). Their spread doesn't show this error, and how it's shared among the steps is unknown.", "A random 162 steps were searched again on PET-MAD alone, about three times as hard and from another seed. In rev-vdW-DF2 its top was over 0.1 eV lower (about 14% of a typical barrier) in 24, and that much higher in 11. Only 10 of the lower ones were converged saddles that lead to the products, and those were at most 0.5 eV lower.", "As a test of the program alone, VASP made r²SCAN+rVV10 single points on the same structures for 1099 steps of smaller fragments without spin. Its barriers differed from our DFT code's by a mean 0.004 eV (0.6% of their mean size), and by at most 0.03."], "outcome": "The top is a saddle that was converged on DFT's forces, with a negative curvature along its mode. DFT relaxations from its two sides gave the structures before and after it. Those could stop at 0.05 eV/Å, so either may be a shelf and no true minimum. It's the highest point of a path of several stages, not all of which DFT followed.", "top_above_the_reactants_eV": {"rev-vdW-DF2": 1.39, "r²SCAN+rVV10": 1.38, "optB88-vdW": 1.51, "RPBE": 1.48, "range": "0.13 eV, 9% of their mean size (0.13 eV without RPBE)"}, "reaction_energy_eV": {"rev-vdW-DF2": 0.07, "r²SCAN+rVV10": -0.15, "optB88-vdW": 0.08, "RPBE": 0.6, "range": "0.75 eV, 333% of their mean size (0.23 eV without RPBE)", "signs": "differ"}, "rates": {"about": "By transition-state theory, at kT/h over the highest in free energy of the top and the two sides, with no tunnelling, diffusion or count of equivalent paths. Where two fragments meet, a constant is per site, and is to be multiplied by both coverages. The adsorbate's atoms vibrate harmonically on a rigid slab, with imaginary modes and those under 50 cm⁻¹ raised to that, which understates the entropy of what is loosely bound.", "°C": [200, 300, 400], "forward": {"rev-vdW-DF2_zero_point_change_to_the_top_eV": -0.04, "rev-vdW-DF2_prefactor_over_the_top_at_300_°C_per_s": "6.8e+12", "log10_rate_constant_per_s": {"rev-vdW-DF2": [-1.6, 1.0, 2.8], "r²SCAN+rVV10": [-1.5, 1.0, 2.8], "optB88-vdW": [-2.9, -0.1, 1.8], "RPBE": [-2.5, 0.2, 2.1], "range": [1.4, 1.1, 1.0], "range_without_RPBE": [1.4, 1.1, 1.0]}}, "backward": {"rev-vdW-DF2_zero_point_change_to_the_top_eV": -0.18, "rev-vdW-DF2_prefactor_over_the_top_at_300_°C_per_s": "3.5e+14", "log10_rate_constant_per_s": {"rev-vdW-DF2": [2.3, 4.5, 6.1], "r²SCAN+rVV10": [0.0, 2.6, 4.5], "optB88-vdW": [1.2, 3.6, 5.3], "RPBE": [7.1, 8.5, 9.5], "range": [7.1, 5.9, 5.0], "range_without_RPBE": [2.3, 1.9, 1.6]}}}, "in_rev-vdW-DF2": {"apart": {"Cu(iPr-amd)*": "Cu to 4 Al and 1 Cu; N to 1 Al", "H*": "H to 1 Al", "Cu*": "Cu to 4 Al and 2 Cu", "HiPr-amd*": "C to 1 Al; N to 2 Al; N to 1 Al"}, "along_the_path": {"before": {"eV_against_the_top_on_the_structures_mesh": -1.39, "parting_Cu1–N7_Å": 1.96, "forming_N7–H29_Å": 2.84, "bonded": "Cu to 4 Al and 1 Cu; N to 1 Al; H to 1 Al"}, "top": {"eV_against_the_top_on_the_structures_mesh": 0.0, "parting_Cu1–N7_Å": 2.03, "forming_N7–H29_Å": 1.39, "bonded": "Cu to 4 Al and 1 Cu; N to 1 Al"}, "after": {"eV_against_the_top_on_the_structures_mesh": -0.45, "parting_Cu1–N7_Å": 2.15, "forming_N7–H29_Å": 1.04, "bonded": "Cu to 4 Al and 1 Cu; N to 1 Al"}}, "at_the_top": {"bonds_to_the_slab_Å": {"Cu1–Cu(s)": [2.32], "Cu1–Al(s)": [2.48, 2.5, 2.58, 2.6], "N18–Al(s)": [2.02]}, "own_bonds_Å": {"C2–C6": 1.51, "Cu1–N7": 2.03, "C6–N7": 1.36, "N7–C8": 1.48, "C8–C10": 1.53, "C8–C14": 1.53, "C6–N18": 1.33, "N18–C19": 1.49, "C19–C21": 1.53, "C19–C25": 1.53, "Cu1–H29": 1.76}, "bader_charge_e": -1.36, "bader_charges_e": {"Cu1": -0.63, "C2": 0.02, "C6": 1.0, "N7": -1.06, "C8": 0.34, "C10": 0.02, "C14": 0.01, "N18": -1.32, "C19": 0.31, "C21": 0.01, "C25": 0.02}, "work_function_eV": {"clean": 4.06, "with_it": 3.21}, "d_band_centre_of_the_bonded_atoms_when_clean_eV": -3.83, "largest_move_of_a_slab_atom_Å": 0.6, "wavenumbers_cm-1": "1376i 18 40 49 62 72 104 109 120 135 152 156 178 182 203 207 230 241 260 303 316 325 383 411 422 473 490 499 581 669 769 801 852 887 899 903 914 927 930 986 1005 1048 1051 1105 1114 1118 1140 1160 1168 1294 1300 1324 1337 1347 1347 1351 1366 1367 1381 1418 1423 1425 1429 1432 1439 1447 1449 1451 1461 1500 2804 2927 2931 2935 2939 2953 2974 2994 2996 3001 3002 3005 3010 3014 3015 3017 3138", "structure_Å": "Cu1 0.00 0.00 1.25; C2 2.15 -0.71 4.94; H3 1.56 0.03 5.51; H4 3.20 -0.53 5.14; H5 1.89 -1.71 5.33; C6 1.82 -0.61 3.47; N7 0.52 -0.66 3.10; C8 -0.57 -0.77 4.11; H9 -0.13 -1.12 5.06; C10 -1.20 0.60 4.33; H11 -1.67 0.96 3.40; H12 -1.97 0.55 5.11; H13 -0.45 1.35 4.64; C14 -1.61 -1.81 3.69; H15 -1.14 -2.80 3.53; H16 -2.12 -1.52 2.77; H17 -2.36 -1.91 4.49; N18 2.76 -0.48 2.53; C19 4.21 -0.54 2.86; H20 4.68 -0.53 1.86; C21 4.68 -1.85 3.48; H22 4.23 -2.71 2.95; H23 4.47 -1.95 4.55; H24 5.78 -1.93 3.36; C25 4.74 0.73 3.54; H26 4.45 0.82 4.60; H27 4.39 1.62 3.01; H28 5.84 0.72 3.50; H29 0.36 -1.53 2.03; Cu(s) 0.25 -0.03 -1.05; Al(s) 2.48 -0.13 0.56; Al(s) 0.26 -2.34 0.14; Al(s) 0.19 2.24 0.15; Al(s) -2.17 -0.08 0.05"}}, "notes": ["Whatever has over nine atoms other than H is in a wider cell than the rest. Each energy is taken against its own cell's clean slab."], "doubts": ["Some of these results are doubtful; see the notes after them."], "notes_on_the_results": {"doubts": ["Cu* moves distant atoms of the slab by up to 0.63 Å, so its energy may include a change of the face itself."]}, "run_times": ["a search for a fragment's poses with the learned potential PET-MAD (138 atoms): 2,123 s on 16 vCPUs (Intel Xeon).", "a search for a step's saddles with the learned potential PET-MAD (139 atoms): 6,820 s on 16 vCPUs (AMD EPYC).", "rev-vdW-DF2 search for a saddle and its ends in our DFT code, with the learned potential PET-MAD choosing the steps (139 atoms): 2,242 s on 16 vCPUs (AMD EPYC).", "rev-vdW-DF2 relaxation of a slab in our DFT code (110 atoms): 31 s on 16 vCPUs (AMD EPYC).", "rev-vdW-DF2 single point on a slab in our DFT code, with a search for lower electronic states, 3 runs (110 to 139 atoms): 26 to 293 s each on 16 vCPUs (AMD EPYC).", "r²SCAN+rVV10 single point on a slab in our DFT code, with a search for lower electronic states, 2 runs (110 to 139 atoms): 165 to 464 s each on 16 vCPUs (AMD EPYC, Intel Xeon).", "optB88-vdW single point on a slab in our DFT code, with a search for lower electronic states, 2 runs (110 to 139 atoms): 61 to 474 s each on 16 vCPUs (AMD EPYC, Intel Xeon).", "RPBE single point on a slab in our DFT code, with a search for lower electronic states, 2 runs (110 to 139 atoms): 47 to 140 s each on 16 vCPUs (AMD EPYC, Intel Xeon).", "searches for saddles and their ends with a learned potential, and not DFT (139 atoms): 48 s on one shared H100.", "rev-vdW-DF2 force constants of an adsorbate by finite differences in our DFT code, 5 runs (139 atoms): 726 to 3,242 s each on 16 vCPUs (AMD EPYC, Intel Xeon)."]}